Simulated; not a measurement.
{"formula": "KTl3In2I6", "space_group": "C2/m", "property": "spin–orbit splittings at the band edges", "method": {"name": "r²SCAN with spin–orbit coupling", "program": "dft", "known_error": "In our tests on 11 semiconductors with no atom heavier than tellurium, r²SCAN's split-off energies were typically 5% under the measured ones (in Carrier and Wei, arXiv:cond-mat/0403409), while its gaps are usually too narrow, and its spin splittings have had only one test against measurement (Sakano et al., arXiv:1205.3005)."}, "notes": ["The bands, and so the gap, were made self-consistent with spin–orbit coupling, with no atom moved.", "The crystal has an inversion, which with time reversal keeps every level twofold, so no band's spins are split.", "Coordinates of k are in the reciprocal axes of the conventional cell.", "The remaining notes are on the crystal's structure and ground state.", "Without spin–orbit coupling, the gap in r²SCAN+rVV10 of a halide of Tl or Pb is typically about 10% too narrow.", "With spin–orbit coupling a gap in r²SCAN+rVV10 is usually too narrow, so it needn't be nearer the real one than the gap without."], "structure": {"cell": {"a": 8.504, "b": 14.734, "c": 8.499, "beta": 109.49}, "sites": [["K", "2a", 0, 0, 0], ["Tl", "2d", 0, 0.5, 0.5], ["Tl", "4h", 0, 0.1657, 0.5], ["In", "4g", 0, 0.3329, 0], ["I", "4i", 0.2518, 0, 0.753], ["I", "8j", 0.2505, 0.333, 0.7526]], "relaxed_in": "r²SCAN+rVV10", "starting_structure": "a calculated one from the Alexandria database"}, "values": {"r²SCAN_gap_without_the_coupling_eV": 2.15, "r²SCAN_gap_with_the_coupling_eV": 1.95, "valence_top_at": "zone-boundary point k = (0, 1, 0)", "conduction_bottom_at": "zone-boundary point k = (0, 1, 0)", "valence_spin_splitting_meV": 0, "valence_spin_splitting_coefficient_α_eV_Å": 0, "conduction_spin_splitting_meV": 0, "conduction_spin_splitting_coefficient_α_eV_Å": 0}, "ground_state": {"method": "r²SCAN+rVV10", "program": "dft", "energy_above_hull_meV_per_atom": 33, "magnetic_order": "none"}, "notes_on_the_results": {"notes": ["Without the coupling, neither edge is a threefold level that lies clear of the other bands, so no split-off energy is given."]}, "run_times": {"this_property": ["r²SCAN single point (12 atoms, 3×3×3 k-mesh): 18 s on 4 vCPUs (Intel Xeon).", "r²SCAN single point (12 atoms, 100 k-points): 14 s on 16 vCPUs (Intel Xeon).", "r²SCAN single point with band energies, 2 runs (12 atoms, 3×3×3 k-mesh): 16 s (bands at 64 k-points) and 21 s (bands at 75 k-points) on 16 vCPUs (Intel Xeon).", "r²SCAN+SOC single point with band energies (12 atoms, 3×3×3 k-mesh, with a search for the band edges over many further k-points): 24 s on 16 vCPUs (Intel Xeon).", "Together these used 21 vCPU-minutes."]}}